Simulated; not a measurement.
{"formula": "RbFeAs2O7", "space_group": "P-1", "property": "electric field gradients and quadrupole couplings", "method": {"name": "r²SCAN+U (U = 2.5 eV on Fe)", "program": "dft", "known_error": "In our tests on 74 crystals, none a known magnet or with a U, 83 quadrupole couplings lay typically 10% from the measured ones, but small ones can be far off, and in four salts with nearly degenerate d orbitals Fe's Mössbauer splittings were mostly 1.6 to 3 times too large."}, "notes": ["The gradients are for atoms at rest. Vzz is the tensor's principal value of largest size. A coupling is the size of eQVzz/h, for the isotope's tabulated quadrupole moment Q (Stone, IAEA, INDC(NDS)-0833, 2021). A site's number counts its element's sites in the structure's order.", "The gradients are those of the magnetic state, whose order, uneven filling of the orbitals or slight distortion can give a site a gradient or an asymmetry that the structure's symmetry forbids. Where it makes a site's atoms differ, the largest is given. An NQR line leaves out the hyperfine field of that order, which would split it.", "The remaining notes are on the crystal's structure and ground state.", "In our tests on oxides, the gap in r²SCAN with a U missed measured ones by 0.5 eV on average, and was about as often too wide as too narrow.", "r²SCAN+U can choose the wrong magnetic order, or give one to a crystal that really has none."], "caution": "Some of these results are doubtful; see the notes after them.", "structure": {"cell": {"a": 6.437, "b": 6.524, "c": 8.366, "alpha": 96.18, "beta": 103.36, "gamma": 103.98}, "sites": [["Rb", "1a", 0, 0, 0], ["Rb", "1b", 0, 0, 0.5], ["Fe", "2i", 0.3766, 0.6894, 0.2259], ["As", "2i", 0.1763, 0.4697, 0.8111], ["As", "2i", 0.4876, 0.2456, 0.3343], ["O", "2i", 0.0845, 0.6806, 0.2754], ["O", "2i", 0.2156, 0.647, 0.9809], ["O", "2i", 0.2344, 0.6214, 0.6544], ["O", "2i", 0.3207, 0.3733, 0.226], ["O", "2i", 0.3308, 0.296, 0.8258], ["O", "2i", 0.4323, 1.0024, 0.2229], ["O", "2i", 0.461, 0.2436, 0.5274]], "relaxed_in": "r²SCAN+U (U = 2.5 eV on Fe)", "starting_structure": "a guess, made by putting other elements into another crystal's structure, and relaxing or resizing it with learned potentials"}, "values": {"sites": {"Rb1": {"Vzz_1e21_V_per_m2": 7.59, "asymmetry": 0.38, "isotope": "87Rb", "quadrupole_coupling_size_MHz": 24.5, "highest_NQR_line_MHz": 12.5}, "Rb2": {"Vzz_1e21_V_per_m2": 7.39, "asymmetry": 0.28, "isotope": "87Rb", "quadrupole_coupling_size_MHz": 23.9, "highest_NQR_line_MHz": 12.1}, "Fe": {"Vzz_1e21_V_per_m2": 1.94, "asymmetry": 0.3}, "As1": {"Vzz_1e21_V_per_m2": 12.2, "asymmetry": 0.22, "Vzz_axis": "towards a neighbouring O", "isotope": "75As", "quadrupole_coupling_size_MHz": 92.1, "highest_NQR_line_MHz": 46.4}, "As2": {"Vzz_1e21_V_per_m2": 10.7, "asymmetry": 0.03, "Vzz_axis": "towards a neighbouring O", "isotope": "75As", "quadrupole_coupling_size_MHz": 80.5, "highest_NQR_line_MHz": 40.3}, "O1": {"Vzz_1e21_V_per_m2": 13.8, "asymmetry": 0.16, "isotope": "17O", "quadrupole_coupling_size_MHz": 8.52, "highest_NQR_line_MHz": 2.54}, "O2": {"Vzz_1e21_V_per_m2": 14.2, "asymmetry": 0.24, "isotope": "17O", "quadrupole_coupling_size_MHz": 8.8, "highest_NQR_line_MHz": 2.61}, "O3": {"Vzz_1e21_V_per_m2": 13.5, "asymmetry": 0.84, "isotope": "17O", "quadrupole_coupling_size_MHz": 8.33, "highest_NQR_line_MHz": 2.26}, "O4": {"Vzz_1e21_V_per_m2": 13.3, "asymmetry": 0.33, "isotope": "17O", "quadrupole_coupling_size_MHz": 8.22, "highest_NQR_line_MHz": 2.42}, "O5": {"Vzz_1e21_V_per_m2": 13.4, "asymmetry": 0.29, "isotope": "17O", "quadrupole_coupling_size_MHz": 8.31, "highest_NQR_line_MHz": 2.45}, "O6": {"Vzz_1e21_V_per_m2": 14.1, "asymmetry": 0.02, "isotope": "17O", "quadrupole_coupling_size_MHz": 8.7, "highest_NQR_line_MHz": 2.61}, "O7": {"Vzz_1e21_V_per_m2": 14.3, "asymmetry": 0.24, "isotope": "17O", "quadrupole_coupling_size_MHz": 8.86, "highest_NQR_line_MHz": 2.63}}}, "ground_state": {"method": "r²SCAN+U", "program": "dft", "energy_above_hull_meV_per_atom": 0, "magnetic_order": "antiferromagnetic"}, "notes_on_the_results": {"notes": ["By Löwdin's projections, As1's p orbital along the axis of Vzz holds 0.67 electrons, and the two across it 0.66 each on average; As2's p orbital along the axis of Vzz holds 0.67 electrons, and the two across it 0.66 each on average. These counts move charge from anions to cations, so they compare only between sites with like neighbours, and to about 0.03 electron. In our tests an imbalance of under 0.2 electron followed the gradient poorly.", "Where the asymmetry is near 1, Vzz's sign and axis say little."]}, "run_times": {"this_property": ["r²SCAN+U single point with electric field gradients (44 atoms, 60 k-points, spin-polarised): 2.2 min on 16 vCPUs (Intel Xeon).", "r²SCAN+U single point (44 atoms, 60 k-points, spin-polarised): 3.0 min on 16 vCPUs (Intel Xeon).", "Together these used 84 vCPU-minutes."]}}